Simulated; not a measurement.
{"material": "amorphous SiO₂/largely crystalline HfO₂ with an oxide layer of 50% Ge and 50% La", "family": "dipole layers between amorphous silica and largely crystalline hafnia", "design": {"dopant": "Ge", "codopant": "La", "share": 50}, "added_cations_1e14_per_cm2": {"Ge": 3.63, "La": 3.63}, "method": "Learned potentials made this structure. NEP89 quenched the two films, and PET-MAD relaxed them, and then, with every mass set to 25 u, melted the middle of the stack at 5000 K, held it at 3200 K for 4.5 ps, cooled it to 1400 K in 9 ps and then to 100 K, and relaxed it. r²SCAN at 500 eV (PAW, Γ point, dipole correction) then relaxed it for up to 12 steps, towards 0.12 eV/Å. Atoms tagged 0 stayed where the potentials put them, and those tagged 2 moved as one body. The undoped stacks' and crystalline oxides' values were calculated beforehand in the DFT code, with the same PAW files. A threshold shift is the vacuum step of a blank, which is the same stack with a layer of HfO₂, less this stack's.", "check_against_measurements": "This method missed its check: for six elements, differences between mean shifts were 0.32 V off, where 0.25 was allowed and predicting no change gives 0.44. That supports a large change's direction, and not its size. The other quantities are unchecked. No measured shift was compared for Ge.", "limits": "There is no silicon channel, gate metal or fixed charge, and the layer was put at the interface by hand. The potentials have no explicit long-range electrostatics. PET-MAD's energies favour large dipoles more than r²SCAN's do, so it probably exaggerates differences between layers. The slab's free faces can set its gap. The melt's height is fixed by an assumed volume for each oxide, which the added thickness mostly repeats.", "note": "This is one small glass. Its step scatters from glass to glass by 0.6 to 1.2 V, depending on the layer, so only the mean of many is a prediction. A state's shares are as the DFT code divides it among the atoms, and another division would give other shares.", "zero_of_the_shifts": "The blank only adds HfO₂ to HfO₂, which should shift nothing, yet its vacuum step lies 0.26 ± 0.05 V from that of the stack with no layer, for an unknown cause. So the zero of these shifts is unsure by about that much, and those from the blank were mostly more negative than the measured ones.", "threshold_shift_of_all_cells_V": {"mean": -0.325, "standard_error": 0.071, "cells": 128, "mean_from_the_stack_with_no_layer": -0.06}, "r2SCAN": {"vacuum_step_hafnia_less_silica_eV": -1.051, "slab_gap_eV": 3.915, "highest_filled_state_shares": {"Si": 0.0, "O": 0.85, "Hf": 0.01, "Ge": 0.0, "La": 0.13}, "lowest_empty_state_shares": {"Si": 0.08, "O": 0.6, "Hf": 0.04, "Ge": 0.21, "La": 0.06}, "threshold_shift_V": -0.475, "largest_force_left_eV_per_angstrom": 0.101, "dopants": {"Ge": {"effective_coordination_number": 4.11, "oxygen_bond_angstrom": 1.775, "share_of_its_oxygens_on_Si": 0.47, "share_of_its_oxygens_on_Hf": 0.4}, "La": {"effective_coordination_number": 4.76, "oxygen_bond_angstrom": 2.401, "share_of_its_oxygens_on_Si": 0.25, "share_of_its_oxygens_on_Hf": 0.62}}, "Si_O_Si_bridges": 43, "oxygens_on_one_Si": 10, "O_O_bonds": 0}, "structure_from_the_learned_potentials": {"cell_angstrom": [10.5, 10.5, 30.0], "elements": "Si Si O O Si O Si O Si Si O O O O O O Si O O Si O O Si O O O O O Si O O O O Si O O Si Si O O Si O Si Si O O Si Si O O O O O O Si O O O O O O O Si O O Si O Si Si O O Si O O O Hf Hf O Hf Hf O Hf Hf O O O O O O Hf O O O O O O O O O Hf Hf O O O Hf Hf O O O Hf O O O O Hf O Hf O O Hf Hf O Hf Hf Hf Hf O O O O O Hf O Hf O O O O O Hf O O O Hf O O O Ge Ge La O La O La O O Ge O O Ge La O O O O O", "tags": "1010111100011110001000011011000000011001111000111010100111000110000100011122122211121221221112212221211211121222212111221211212111222211212111221111111111111111111111", "positions_angstrom": [[1.024, 5.002, 13.471], [3.743, 7.962, 6.509], [8.121, 6.718, 12.756], [6.683, 7.696, 8.404], [7.276, 1.911, 13.066], [1.313, 7.803, 9.871], [5.551, 9.784, 12.54], [2.714, 5.609, 9.561], [7.82, 4.75, 7.562], [2.595, 2.684, 7.838], [5.491, 1.182, 6.675], [0.179, 6.314, 12.991], [6.462, 2.688, 11.895], [6.476, 0.436, 13.289], [5.701, 9.958, 10.926], [7.615, 5.301, 9.08], [2.109, 6.927, 8.818], [10.08, 1.79, 8.674], [6.266, 6.764, 10.834], [6.416, 6.373, 9.288], [4.412, 10.348, 8.637], [3.906, 3.559, 8.157], [4.159, 0.345, 7.101], [6.183, 8.356, 12.953], [0.643, 9.534, 17.279], [9.396, 4.462, 7.398], [4.225, 3.214, 13.047], [4.304, 1.564, 10.859], [6.806, 7.455, 6.792], [1.114, 6.364, 7.686], [6.284, 1.548, 9.172], [2.072, 2.208, 9.274], [2.573, 7.153, 5.656], [4.028, 4.717, 9.278], [5.128, 5.672, 8.625], [0.528, 1.894, 11.196], [10.445, 8.662, 9.777], [6.64, 1.864, 7.606], [7.368, 5.939, 6.536], [7.091, 2.358, 17.136], [10.322, 2.144, 12.601], [8.758, 1.786, 12.427], [9.581, 7.453, 12.613], [9.496, 8.738, 6.864], [3.752, 9.564, 6.209], [1.523, 3.654, 7.165], [3.368, 9.148, 14.502], [0.723, 1.345, 9.722], [4.605, 4.164, 10.672], [0.493, 5.216, 5.469], [5.582, 5.768, 13.153], [6.892, 3.44, 7.329], [0.417, 1.099, 13.68], [9.544, 8.254, 8.425], [1.056, 6.641, 6.094], [0.142, 3.691, 13.001], [9.67, 8.186, 11.141], [0.516, 10.205, 9.779], [3.296, 7.754, 8.073], [2.926, 1.389, 6.948], [8.011, 1.134, 7.209], [9.694, 8.663, 13.723], [4.885, 2.882, 11.608], [10.473, 7.84, 5.912], [5.292, 7.533, 6.176], [9.605, 1.288, 7.18], [10.063, 10.273, 6.799], [5.174, 0.582, 9.879], [0.107, 3.94, 6.461], [7.954, 8.522, 6.322], [10.096, 2.412, 6.072], [6.529, 6.87, 12.418], [0.491, 0.703, 19.072], [8.405, 9.434, 20.622], [1.876, 4.157, 22.714], [8.596, 0.656, 24.096], [6.933, 2.568, 19.064], [4.594, 7.662, 22.521], [3.349, 0.658, 24.106], [6.01, 2.408, 22.996], [8.608, 0.235, 18.421], [1.71, 9.415, 19.11], [1.693, 2.336, 18.725], [9.846, 4.16, 22.51], [0.471, 2.456, 20.846], [9.845, 0.659, 22.514], [4.645, 2.411, 24.472], [5.702, 9.444, 20.792], [4.595, 0.662, 22.518], [0.762, 5.908, 22.996], [2.669, 2.955, 17.056], [5.665, 7.678, 18.945], [8.45, 2.326, 20.402], [9.844, 7.659, 22.511], [1.875, 7.66, 22.716], [5.842, 0.693, 18.871], [9.893, 2.411, 24.47], [7.453, 9.409, 24.52], [7.452, 5.904, 24.525], [6.985, 9.375, 19.055], [6.01, 9.408, 22.998], [8.237, 7.678, 18.806], [6.799, 6.191, 17.049], [2.202, 2.408, 24.531], [9.556, 7.637, 20.431], [9.565, 0.631, 20.468], [3.236, 5.837, 20.361], [2.203, 9.409, 24.53], [0.482, 9.355, 20.826], [3.347, 7.658, 24.108], [7.124, 0.658, 22.704], [4.595, 4.166, 22.52], [1.875, 0.658, 22.718], [9.398, 10.378, 15.636], [0.762, 2.408, 22.999], [5.665, 2.41, 20.858], [7.03, 5.913, 19.042], [5.753, 5.947, 20.865], [9.894, 9.404, 24.47], [8.599, 7.654, 24.097], [9.734, 4.148, 20.342], [7.452, 2.406, 24.519], [4.323, 0.678, 20.299], [4.317, 7.745, 20.423], [0.761, 9.407, 22.999], [1.706, 6.08, 19.073], [7.125, 4.158, 22.706], [2.951, 0.566, 18.746], [5.709, 4.213, 18.922], [3.649, 7.568, 14.613], [7.122, 7.656, 22.712], [3.347, 4.158, 24.107], [9.894, 5.905, 24.467], [8.598, 4.155, 24.095], [0.511, 5.896, 20.868], [10.466, 2.108, 17.094], [4.644, 5.909, 24.482], [0.756, 4.241, 18.873], [2.202, 5.909, 24.527], [4.468, 4.206, 20.491], [0.396, 7.568, 18.9], [8.339, 4.21, 18.698], [4.646, 9.411, 24.476], [6.008, 5.906, 23.003], [1.256, 4.634, 15.055], [3.201, 9.466, 20.679], [6.754, 9.192, 16.968], [10.044, 0.414, 17.305], [2.606, 4.432, 16.178], [6.079, 0.669, 16.021], [7.341, 2.496, 14.54], [8.806, 7.722, 16.467], [1.756, 9.444, 14.518], [8.821, 3.73, 16.21], [2.998, 7.838, 18.749], [4.104, 4.802, 15.287], [4.094, 4.914, 13.541], [4.043, 9.829, 13.127], [2.684, 5.743, 17.312], [0.136, 10.032, 14.396], [4.741, 7.322, 16.649], [3.206, 2.694, 20.073], [8.506, 5.871, 20.568], [2.515, 5.266, 12.847], [9.42, 5.804, 15.934], [4.172, 9.784, 15.772]]}, "structure_after_r2SCAN": {"cell_angstrom": [10.5, 10.5, 30.0], "elements": "Si Si O O Si O Si O Si Si O O O O O O Si O O Si O O Si O O O O O Si O O O O Si O O Si Si O O Si O Si Si O O Si Si O O O O O O Si O O O O O O O Si O O Si O Si Si O O Si O O O Hf Hf O Hf Hf O Hf Hf O O O O O O Hf O O O O O O O O O Hf Hf O O O Hf Hf O O O Hf O O O O Hf O Hf O O Hf Hf O Hf Hf Hf Hf O O O O O Hf O Hf O O O O O Hf O O O Hf O O O Ge Ge La O La O La O O Ge O O Ge La O O O O O", "tags": "1010111100011110001000011011000000011001111000111010100111000110000100011122122211121221221112212221211211121222212111221211212111222211212111221111111111111111111111", "positions_angstrom": [[0.944, 5.126, 13.329], [3.743, 7.962, 6.509], [8.071, 6.791, 12.718], [6.683, 7.696, 8.404], [7.24, 1.946, 13.01], [1.292, 7.795, 9.866], [5.544, 9.825, 12.481], [2.713, 5.609, 9.552], [7.82, 4.75, 7.562], [2.595, 2.684, 7.838], [5.491, 1.182, 6.675], [0.143, 6.448, 12.838], [6.441, 2.698, 11.816], [6.428, 0.487, 13.254], [5.772, 9.973, 10.878], [7.615, 5.301, 9.08], [2.109, 6.927, 8.818], [10.08, 1.79, 8.674], [6.223, 6.795, 10.817], [6.416, 6.373, 9.288], [4.412, 10.348, 8.637], [3.906, 3.559, 8.157], [4.159, 0.345, 7.101], [6.122, 8.391, 12.952], [0.667, 10.156, 16.928], [9.396, 4.462, 7.398], [4.217, 3.239, 13.05], [4.288, 1.556, 10.849], [6.806, 7.455, 6.792], [1.114, 6.364, 7.686], [6.284, 1.548, 9.172], [2.072, 2.208, 9.274], [2.573, 7.153, 5.656], [4.028, 4.717, 9.278], [5.128, 5.672, 8.625], [0.507, 1.872, 11.206], [10.446, 8.687, 9.767], [6.64, 1.864, 7.606], [7.368, 5.939, 6.536], [6.736, 2.827, 16.973], [10.299, 2.22, 12.594], [8.739, 1.817, 12.429], [9.511, 7.575, 12.583], [9.496, 8.738, 6.864], [3.752, 9.564, 6.209], [1.523, 3.654, 7.165], [3.21, 9.286, 14.23], [0.725, 1.348, 9.727], [4.57, 4.17, 10.678], [0.493, 5.216, 5.469], [5.547, 5.783, 13.121], [6.892, 3.44, 7.329], [0.39, 1.273, 13.758], [9.544, 8.254, 8.425], [1.056, 6.641, 6.094], [0.075, 3.803, 12.872], [9.614, 8.301, 11.113], [0.551, 10.212, 9.737], [3.296, 7.754, 8.073], [2.926, 1.389, 6.948], [8.011, 1.134, 7.209], [9.552, 8.78, 13.704], [4.855, 2.883, 11.599], [10.473, 7.84, 5.912], [5.292, 7.533, 6.176], [9.605, 1.288, 7.18], [10.063, 10.273, 6.799], [5.176, 0.589, 9.871], [0.107, 3.94, 6.461], [7.954, 8.522, 6.322], [10.096, 2.412, 6.072], [6.476, 6.907, 12.399], [0.227, 1.124, 18.879], [8.097, 9.897, 20.445], [1.56, 4.649, 22.514], [8.28, 1.148, 23.896], [6.609, 3.085, 18.883], [4.278, 8.153, 22.32], [3.033, 1.15, 23.905], [5.694, 2.899, 22.795], [8.417, 0.551, 18.195], [1.475, 9.895, 18.906], [1.384, 2.787, 18.635], [9.531, 4.652, 22.31], [0.173, 2.939, 20.626], [9.53, 1.151, 22.313], [4.329, 2.903, 24.272], [5.399, 9.93, 20.6], [4.279, 1.154, 22.318], [0.447, 6.4, 22.795], [2.426, 3.333, 16.999], [5.409, 8.143, 18.802], [8.166, 2.76, 20.155], [9.528, 8.151, 22.31], [1.559, 8.152, 22.515], [5.587, 1.167, 18.7], [9.577, 2.902, 24.27], [7.137, 9.901, 24.319], [7.137, 6.396, 24.324], [6.707, 9.837, 18.851], [5.694, 9.9, 22.797], [7.969, 8.134, 18.579], [6.478, 6.651, 16.871], [1.887, 2.9, 24.331], [9.282, 8.13, 20.209], [9.276, 1.067, 20.253], [2.922, 6.313, 20.144], [1.888, 9.9, 24.33], [0.188, 9.834, 20.632], [3.032, 8.15, 23.907], [6.809, 1.15, 22.504], [4.279, 4.657, 22.32], [1.559, 1.15, 22.517], [9.174, 10.583, 15.481], [0.446, 2.9, 22.799], [5.369, 2.909, 20.661], [6.736, 6.4, 18.884], [5.446, 6.422, 20.682], [9.578, 9.896, 24.27], [8.283, 8.146, 23.896], [9.426, 4.629, 20.131], [7.136, 2.897, 24.318], [4.061, 1.149, 20.123], [4.024, 8.211, 20.237], [0.446, 9.899, 22.798], [1.399, 6.567, 18.852], [6.809, 4.65, 22.505], [2.711, 1.054, 18.594], [5.375, 4.722, 18.728], [3.557, 7.727, 14.404], [6.806, 8.148, 22.512], [3.032, 4.65, 23.906], [9.578, 6.397, 24.267], [8.282, 4.647, 23.894], [0.21, 6.405, 20.641], [10.13, 2.529, 16.899], [4.329, 6.401, 24.282], [0.448, 4.718, 18.677], [1.886, 6.4, 24.326], [4.141, 4.689, 20.301], [0.143, 8.115, 18.674], [8.02, 4.69, 18.527], [4.331, 9.902, 24.276], [5.692, 6.398, 22.803], [1.059, 4.9, 14.939], [2.902, 9.923, 20.481], [6.376, 9.677, 16.797], [9.82, 0.81, 17.063], [2.393, 4.766, 16.068], [5.642, 1.137, 15.894], [7.194, 2.63, 14.437], [8.288, 8.071, 16.135], [1.596, 9.449, 14.098], [8.53, 4.106, 16.021], [2.742, 8.29, 18.534], [3.938, 4.949, 15.218], [4.028, 4.964, 13.476], [3.987, 9.928, 12.904], [2.404, 6.151, 17.116], [0.046, 10.16, 14.395], [4.395, 7.751, 16.545], [2.895, 3.159, 19.962], [8.211, 6.362, 20.381], [2.463, 5.275, 12.735], [9.126, 6.18, 15.733], [3.854, 10.027, 15.528]]}, "run_times": ["melt and quench of 2 cells with the learned potential PET-MAD, 64 runs (166 atoms): 2,904 to 7,029 s each on 4 vCPUs (AMD EPYC, Intel Xeon).", "r²SCAN relaxation, 128 runs (166 atoms): 100 to 1,535 s each on 16 vCPUs (AMD EPYC, Intel Xeon).", "HSE06 single point, 4 runs (166 atoms): 404 to 807 s each on 16 vCPUs (AMD EPYC, Intel Xeon)."]}